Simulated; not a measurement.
{"formula": "Ba3Fe2O5Te", "space_group": "P4/mmm", "property": "electric field gradients and quadrupole couplings", "method": {"name": "r²SCAN", "program": "dft", "known_error": "In our tests on 74 crystals, none a known magnet or with a U, 83 quadrupole couplings lay typically 10% from the measured ones, but small ones can be far off, and in four salts with nearly degenerate d orbitals Fe's Mössbauer splittings were mostly 1.6 to 3 times too large."}, "notes": ["The gradients are for atoms at rest. Vzz is the tensor's principal value of largest size. A coupling is the size of eQVzz/h, for the isotope's tabulated quadrupole moment Q (Stone, IAEA, INDC(NDS)-0833, 2021). A site's number counts its element's sites in the structure's order.", "Spin–orbit coupling is left out, which can move the gradients at and beside Te. In our tests it moved some heavy elements' by next to nothing, and Bi's in Bi₂Se₃ by over half.", "The gradients are those of the magnetic state, whose order, uneven filling of the orbitals or slight distortion can give a site a gradient or an asymmetry that the structure's symmetry forbids. Where it makes a site's atoms differ, the largest is given. An NQR line leaves out the hyperfine field of that order, which would split it.", "The remaining notes are on the crystal's structure and ground state.", "The ground state's two gaps alone don't show whether spin–orbit coupling has inverted the bands.", "With spin–orbit coupling a gap in r²SCAN is usually too narrow, unless the bands are inverted, so it needn't be nearer the real one than the gap without.", "r²SCAN can choose the wrong magnetic order, or give one to a crystal that really has none."], "caution": "The crystal's structure or ground state is in some doubt; see the notes after the results.", "values": {"sites": {"Ba1": {"Vzz_1e21_V_per_m2": -1.79, "asymmetry": 0.0, "isotope": "137Ba", "quadrupole_coupling_size_MHz": 10.2, "highest_NQR_line_MHz": 5.11}, "Ba2": {"Vzz_1e21_V_per_m2": -6.66, "asymmetry": 0.0, "isotope": "137Ba", "quadrupole_coupling_size_MHz": 38.0, "highest_NQR_line_MHz": 19.0}, "Fe": {"Vzz_1e21_V_per_m2": 3.75, "asymmetry": 0.0}, "O1": {"Vzz_1e21_V_per_m2": 6.36, "asymmetry": 0.0, "Vzz_axis": "along c (towards a neighbouring Fe)", "isotope": "17O", "quadrupole_coupling_size_MHz": 3.94, "highest_NQR_line_MHz": 1.18}, "O2": {"Vzz_1e21_V_per_m2": 6.69, "asymmetry": 0.68, "Vzz_axis": "at right angles to c (towards a neighbouring Fe)", "isotope": "17O", "quadrupole_coupling_size_MHz": 4.14, "highest_NQR_line_MHz": 1.16}, "Te": {"Vzz_1e21_V_per_m2": 19.7, "asymmetry": 0.0}}}, "structure": {"cell": {"a": 4.048, "c": 12.009}, "sites": [["Ba", "1a", 0, 0, 0], ["Ba", "2g", 0, 0, 0.3276], ["Fe", "2h", 0.5, 0.5, 0.156], ["O", "1c", 0.5, 0.5, 0], ["O", "4i", 0, 0.5, 0.1792], ["Te", "1d", 0.5, 0.5, 0.5]], "relaxed_in": "r²SCAN", "starting_structure": "a calculated one from the Materials Project"}, "ground_state": {"method": "r²SCAN", "program": "dft", "energy_above_hull_meV_per_atom": 29, "magnetic_order": "antiferromagnetic"}, "notes_on_the_results": {"notes": ["By Löwdin's projections, O1's p orbital along the axis of Vzz holds 1.59 electrons, and the two across it 1.72 each on average; O2's p orbital along the axis of Vzz holds 1.62 electrons, and the two across it 1.72 each on average. These counts move charge from anions to cations, so they compare only between sites with like neighbours, and to about 0.03 electron. In our tests an imbalance of under 0.2 electron followed the gradient poorly.", "The remaining notes are on the crystal's structure and ground state.", "Without a U, the gap in r²SCAN of a compound with moments on an open d shell can be several times too narrow."]}, "run_times": {"this_property": ["r²SCAN single point with electric field gradients (22 atoms, 100 k-points, spin-polarised): 21 s on 16 vCPUs (AMD EPYC).", "r²SCAN single point (22 atoms, 100 k-points, spin-polarised): 26 s on 16 vCPUs (AMD EPYC).", "Together these used 13 vCPU-minutes."]}}